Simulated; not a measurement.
{"formula": "Rh2PdPt3", "space_group": "P4/mmm", "property": "optical response and colour of a metal", "method": {"name": "r²SCAN", "program": "dft", "known_error": "In our tests on 21 metals, its reflectance near 633 nm missed the measured one by 4 percentage points in the median, but by 19 to 28 in copper, TiN and AuAl₂, and in an earlier test by 38 in VN."}, "notes": ["The spectrum is that of independent particles, without local fields or spin–orbit coupling. The free electrons' damping isn't calculated, but taken as 0.1 eV. The transitions between bands are smeared by 0.1 eV, and their lifetimes, which would smooth peaks and dips, are left out.", "A reflectance is a flat surface's at normal incidence, and the colour is that of its mirror reflection in daylight. They and ε are means over polarisations. The film is free-standing and has that mean ε, and the sunlight is AM1.5G. The sphere is far smaller than the wavelength, and a value for a range is a mean over photon energy.", "These are the figures of the magnetic order that is given, and can change much with that order. The plasma energy and colour can be far off if the moments are false.", "The lowest plasmon is taken as the first energy at which ε₁ rises through zero with an ε₂ under 2, or under 5 if that zero is sharp.", "The remaining notes are on the crystal's structure and ground state.", "The magnetic orders were compared without spin–orbit coupling, which is strong on Rh, and can change which is lowest.", "r²SCAN can give a metal moments that are too large, or that the real one lacks, and can choose the wrong order."], "caution": "The crystal's structure or ground state is in some doubt; see the notes after the results.", "structure": {"cell": {"a": 2.744, "c": 11.75}, "sites": [["Rh", "2g", 0, 0, 0.3352], ["Pd", "1a", 0, 0, 0], ["Pt", "1d", 0.5, 0.5, 0.5], ["Pt", "2h", 0.5, 0.5, 0.1719]], "relaxed_in": "r²SCAN", "starting_structure": "a calculated one from the Alexandria database"}, "values": {"unscreened_plasma_energy_of_free_electrons_eV": 6.47, "least_unscreened_plasma_energy_over_polarisations_eV": 5.82, "polarisation_of_plasmon_and_onset": "across c", "lowest_plasmon_eV": null, "interband_onset_eV": null, "reflectance_percent": {"450 nm": 74, "550 nm": 77, "633 nm": 79, "650 nm": 79}, "permittivity_at_633_nm": {"ε1": -26, "ε2": 24}, "interband_ε2": {"0.5 eV": 246, "0.75 eV": 119, "1 eV": 61, "1.25 eV": 40, "1.5 eV": 32, "2 eV": 23, "3 eV": 12, "5 eV": 4.3}, "plasmonic_quality_−ε1/ε2_at_633_nm": 1.1, "colour_CIELAB": {"L*": 90, "a*": 1, "b*": 2, "C*": 2}, "sunlight_absorbed_by_an_opaque_piece_percent": 18, "daylight_through_a_10_nm_film_percent": 15, "width_of_hyperbolic_range_eV": 0.0, "absorption_of_a_small_sphere_in_water_um2_per_um3": {"400 to 700 nm": 9.1, "700 to 1350 nm": 1.6}, "mean_interband_ε2_from_800_to_2500_nm": 85}, "ground_state": {"method": "r²SCAN", "program": "dft", "energy_above_hull_meV_per_atom": 2, "magnetic_order": "antiferromagnetic", "kind_of_order_is_decided_in_this_method": false}, "notes_on_the_results": {"notes": ["The free electrons' plasma energy is 6.47 eV (6.8 across c and 5.8 along c). The plasmon is given for light polarised across c, where the crystal conducts best. That polarisation's ε₁ first rises through zero at 8.14 eV, but with an ε₂ of 2.6 that is too damped to count as a plasmon. With such a loss a zero counts only if its width is under a fifth of its energy, and this one's width is 6.04 eV. That polarisation has no plasmon up to 24 eV.", "For light polarised across c, the ε₂ of the transitions between bands is already over 1 at 0.3 eV, the lowest energy that is looked at, so no onset is given.", "The absorption of a small sphere of it in water has no strong, clear peak between 0.5 and 5 eV, but rises to 122 μm² per μm³ by 5 eV. The sphere's plasmon needs ε₁ near −3.5 and a small ε₂.", "From 7.75 eV to 8 eV, the highest that is looked at, ε₁ is negative for one polarisation and positive for another. But to count as hyperbolic it has to be larger in size than ε₂ in both, and no such range is 0.05 eV wide. Within that stretch it comes nearest at 7.99 eV, where ε is −0.14 + 2.7i across c and 0.13 + 2.6i along c.", "The remaining notes are on the crystal's structure and ground state.", "The magnetic order is undecided, since the lowest states are too close to rank with confidence."]}, "run_times": {"this_property": ["r²SCAN single point with independent-particle optics (6 atoms, 972 k-points, 114 bands, k·p interpolation between the k-points, spin-polarised): 4.6 min on 4 vCPUs (AMD EPYC)."]}}